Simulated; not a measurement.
{"formula": "InPS4", "space_group": "P2_1/c", "property": "spin–orbit splittings at the band edges", "method": {"name": "r²SCAN with spin–orbit coupling", "program": "dft", "known_error": "In our tests on 11 semiconductors with no atom heavier than tellurium, r²SCAN's split-off energies were typically 5% under the measured ones (in Carrier and Wei, arXiv:cond-mat/0403409), while its gaps are usually too narrow, and its spin splittings have had only one test against measurement (Sakano et al., arXiv:1205.3005)."}, "notes": ["The bands, and so the gap, were made self-consistent with spin–orbit coupling, with no atom moved.", "The crystal has an inversion, which with time reversal keeps every level twofold, so no band's spins are split.", "Coordinates of k are in the reciprocal axes of the conventional cell.", "The remaining notes are on the crystal's structure and ground state.", "The gap in r²SCAN+rVV10 is typically 20 to 30% too narrow, by our tests."], "caution": "The crystal's structure or ground state is in some doubt; see the notes after the results.", "values": {"r²SCAN_gap_without_the_coupling_eV": 2.18, "r²SCAN_gap_with_the_coupling_eV": 2.19, "valence_top_at": "zone-boundary point k = (0.5, 0, −1)", "conduction_bottom_at": "zone-boundary point k = (0.5, 0, −1)", "valence_spin_splitting_meV": 0, "valence_spin_splitting_coefficient_α_eV_Å": 0, "conduction_spin_splitting_meV": 0, "conduction_spin_splitting_coefficient_α_eV_Å": 0}, "measured": ["Measured on InPS4 (I-4): band gap 3.44 eV."], "structure": {"cell": {"a": 8.393, "b": 8.218, "c": 11.914, "beta": 134.8}, "sites": [["In", "4e", 0.1212, 0.0238, 0.3812], ["P", "4e", 0.1554, 0.2574, 0.6495], ["S", "4e", 0.1827, 0.7597, 0.982], ["S", "4e", 0.2351, 0.2146, 0.0224], ["S", "4e", 0.2814, 0.0446, 0.7764], ["S", "4e", 0.3035, 0.034, 0.2848]], "relaxed_in": "r²SCAN+rVV10", "starting_structure": "a guess, made by putting other elements into another crystal's structure, and relaxing or resizing it with learned potentials"}, "ground_state": {"method": "r²SCAN+rVV10", "program": "dft", "energy_above_hull_meV_per_atom": 24, "magnetic_order": "none"}, "notes_on_the_results": {"notes": ["Without the coupling, neither edge is a threefold level that lies clear of the other bands, so no split-off energy is given.", "The remaining notes are on the crystal's structure and ground state.", "Another structure of this formula, a measured one (COD 2106498) in space group I-4, lies 23 meV per atom below the crystal."]}, "run_times": {"this_property": ["r²SCAN single point (24 atoms, 3×3×3 k-mesh): 16 s on 4 vCPUs (AMD EPYC).", "r²SCAN single point (24 atoms, 90 k-points): 12 s on 16 vCPUs (AMD EPYC).", "r²SCAN single point with band energies, 2 runs (24 atoms, 3×3×3 k-mesh): 10 s (bands at 17 k-points) and 14 s (bands at 54 k-points) on 16 vCPUs (AMD EPYC).", "r²SCAN+SOC single point with band energies (24 atoms, 3×3×3 k-mesh, with a search for the band edges over many further k-points): 24 s on 16 vCPUs (AMD EPYC).", "Together these used 17 vCPU-minutes."]}}